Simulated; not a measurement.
{"formula": "Bi5Se8", "space_group": "F-43m", "property": "phonon-limited electrical resistivity", "method": {"name": "An attempt at harmonic phonons and their coupling to the electrons by linear response in r²SCAN, without spin–orbit coupling, and then at the Boltzmann equation, whose result our own script scales to the converged plasma energy", "program": "dft"}, "notes": ["The second relaxation and the linear response have no dispersion forces."], "caution": "Some of these results are doubtful; see the notes after them.", "structure": {"cell": {"a": 11.97}, "sites": [["Bi", "4a", 0, 0, 0], ["Bi", "16e", 0.3839, 0.3839, 0.3839], ["Se", "16e", 0.1309, 0.1309, 0.1309], ["Se", "16e", 0.6215, 0.6215, 0.6215]], "relaxed_in": "r²SCAN+rVV10", "starting_structure": "a calculated one from the Alexandria database"}, "values": {"resistivity_300K_microohm_cm": null}, "ground_state": {"method": "r²SCAN+rVV10", "program": "dft", "energy_above_hull_meV_per_atom": 115, "magnetic_order": "none"}, "notes_on_the_results": {"notes": ["No value is given. It is a semimetal or a poor metal, with a plasma energy of 0.9 eV in r²SCAN, whose few carriers depend too much on the functional and the mesh.", "Its electrons' mean free path would be only a few atomic spacings, where the Boltzmann equation fails. The run's numbers follow all the same. They may be far off.", "The DFT code relaxed the crystal again in r²SCAN, where its volume is 2.6% larger. Linear response gave its harmonic phonons and their coupling to the electrons, on a mesh that stands for a supercell 12 Å wide. The electrons' smearing of 0.4 eV, with which the phonons were calculated, can hide a weak charge-density wave. For the sums over the Fermi surface, the phonons and their coupling were interpolated onto a much denser mesh.", "By the Boltzmann equation, phonons give a perfect crystal 2510 μΩ cm at 300 K.", "Carriers, in r²SCAN: a plasma energy of 0.93 eV, 0.80 states per eV per atom at the Fermi level, and a root mean square speed of 0.12 × 10⁶ m/s. The density of states is averaged over much less than 0.1 eV, and a mean over that range differs from it.", "Scattering: λ = 1.83, and λ_tr = 1.98 with each collision counted by how much it turns the current. Half of λ_tr comes from phonons under 7.7 meV. The lifetime, by Drude's formula, is 2.25 fs.", "In μΩ cm, the resistivity is 1207 λ_tr over the square of the plasma energy in eV, times 0.99 for how fully 300 K excites the phonons, and times 0.92 for the rest: the current favours the states that scatter least, and the bands change within kT of the Fermi level. With only the temperature and the phonons' excitation changed, as in Ziman's formula, it rises by 0.340% per K at 300 K, and falls to 563 μΩ cm at 77 K, where that formula errs high. Half of the resistivity at 77 K comes from phonons under 6.4 meV.", "The mean free path, weighted by the current, is 0.697 nm. That is so short that a real crystal's resistivity would begin to saturate, below this value. A square wire 8 nm wide along an edge of the cubic cell would have 2702 μΩ cm, if its walls scatter every electron diffusely. Wires in other directions may differ: in our two tests on cubic metals, they gave up to 7% more in NiAl, and about twice as much in ReO₃.", "By Drude's formula, the resistivity is scaled from the plasma energy on the Fermi surface's mesh to the converged one. The mean free path isn't scaled, and its change with the mesh isn't given. With an eighth of the points on the mesh for the Fermi surface, the resistivity comes out within 1%, and the wire's differs by 1%. The full mesh's density of states is within 3% of the converged one. The phonons' own mesh wasn't refined. At q = (0.5, 0.5, 0.5) in the reciprocal axes of the cell that is given, where a distortion would double the primitive cell, the phonons are merely interpolated, so an instability there could be missed. Correcting the interpolated phonons on a finer mesh of k-points moves λ by an estimated 24%, so it is rougher than usual.", "Its λ is over 1.3, and one so large is often overstated. In our test, three compounds with one got about two to four times the λ that measurements give. The resistivity rises with λ. The Fermi level lies on a narrow peak, where the density of states is 121% above its mean over about 0.2 eV either way. The smeared phonons don't feel that peak, and scattering would wash it out, so λ may be too high. Spin–orbit coupling is left out, which may matter with Bi."], "on_the_method": {"known_error": "In our tests it gave 0.35 to 1.6 times the measured resistivities of 37 compounds, and typically 0.85 times. Those runs had passed the checks that this one failed."}}, "run_times": {"this_property": ["r²SCAN single point, 2 runs (13 atoms): 14 s (3×3×3 k-mesh) and 35 s (6×6×6 k-mesh) on 4 vCPUs (Intel Xeon).", "r²SCAN relaxation (13 atoms, 5×5×5 k-mesh, 6 steps): 23 s on 16 vCPUs (Intel Xeon).", "r²SCAN DFPT electron–phonon coupling with its ground state, Boltzmann resistivity and Eliashberg equations (13 atoms, 108 k-points, 4-point q-mesh, 2,048-point fine k- and q-mesh): 45 min on 60 vCPUs (Intel Xeon).", "Together these used 46 vCPU-hours."]}}